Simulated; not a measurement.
{"material": "Fm-3m TaC(100) on Im-3m Ta(110)", "family": "joints between two conductors", "design": {"substrate": "Ta", "film": "TaC", "fit": 1}, "method": "One abrupt interface between two stoichiometric slabs in vacuum, at 0 K, with the film strained to the substrate. Indices are on the axes of each space group's standard setting. Each crystal was relaxed beforehand in r²SCAN+rVV10 in VASP. The learned potential PET-MAD ranked its faces and endings, and with D3 chose the arrangement, and but for magnetic metals and some other magnets set the film's thinning and inner displacements and each slab's far face, which DFT holds as they are. r²SCAN+rVV10 in our DFT code (PAW, 480 eV, dipole correction) relaxed up to 6 Å on each side of the interface, and the same atoms of each slab alone, for up to three pairs of endings. The values are those of the pair with the highest work of separation less the cost of its two cuts, which is the potential's less what the bare slabs gain in DFT.", "check_against_measurements": {"summary": "The works were compared with published values for 30 pairs. The 6 pairs of solid elements, whose values rest on estimated surface energies, were 0.27 J/m² off (root mean square), but the 24 of a metal on a carbide, nitride or boride, mostly measured as liquid drops and then raised by 28% (the median by which the solid metals' calculated surface energies exceed their liquids' measured surface tensions), were 1.3 J/m² too high on average, and their differences hardly beat predicting none (1.15 against 1.26 J/m²). The work functions of 41 faces, nearly all of elements, were 0.31 eV off, and 0.11 eV too low on average. Works between other compounds, and the distance, are unchecked. About a fifth of the library was added after this comparison: most of its magnets, ordered alloys and semimetals, every crystal of over 24 atoms, and those with Pr, Nd or a noble gas.", "properties": {"work of separation": {"bar": "missed, with an error in a change of 1.18 J/m², against a bar of 0.45 and 1.44 for predicting no change", "least_change_taken_as_resolved": "1.45 J/m²"}, "contact potential": {"bar": "missed, with an error in a change of 0.41 eV, against a bar of 0.30 and 0.82 for predicting no change", "least_change_taken_as_resolved": "0.45 eV"}}}, "warnings": ["Nothing tests how far the two crystals would react in time, or whether this interface could be grown. Other faces, endings or oxygen contents can give very different values."], "substrate": {"formula": "Ta", "space_group": "Im-3m", "lattice_lengths_A": [3.294, 3.294, 3.294], "face": "(110)", "cells_in_the_ending": 1, "outer_planes_before_relaxing": "Ta, Ta at 2.3 Å", "bare_work_function_eV": 4.96}, "film": {"formula": "TaC", "space_group": "Fm-3m", "lattice_lengths_A": [4.455, 4.455, 4.455], "face": "(100)", "cells_in_the_ending": 1, "outer_planes_before_relaxing": "TaC, TaC at 2.2 Å", "on_the_relaxed_bare_face": "each element's outermost atom lies at a depth of 0.0 Å for C and 0.2 Å for Ta", "note": "The lattice lengths are the unstrained crystal's, and the bare levels the strained film's.", "bare_work_function_eV": 3.75}, "fit": "3 cells of TaC(100) on 4 of Ta(110), with [011] along [001], in 30.7 Å² and 56 atoms; the film is strained by +4.6% and −1.4% in the plane and −0.3% along its normal", "values": {"work_of_separation_J_per_m2": 4.34, "shortest_distance_across_A": 2.15, "contact_potential_eV": -1.21}, "standard_errors": {}, "definitions": {"work_of_separation_J_per_m2": "The energy to part the interface into two relaxed slabs, with the film still strained.", "shortest_distance_across_A": "The shortest distance between an atom of the substrate and one of the film.", "contact_potential_eV": "The film's work function less the substrate's, on the bare faces that join."}, "search": ["the learned potential PET-MAD, with D3's dispersion, relaxed 32 placings, and has a work of separation of 4.30 J/m² for this one", "TaC ends, before relaxing and in one cell of its face, in TaC, TaC at 2.2 Å"], "other_endings": [], "bonding": "shortest distance across 2.15 Å (C–Ta, the film's atom first); contacts within 1.17 times their covalent radii and 0.7 Å of both atoms' shortest: C–Ta 22.8 per nm² at 2.15–2.46 Å, Ta–Ta 13.0 per nm² at 2.67–2.91 Å", "structure": {"cell_A": [[1.902, 2.69, 0.0], [-7.607, 5.379, 0.0], [0.0, 0.0, 35.84]], "symbols": "Ta Ta Ta Ta Ta Ta Ta Ta Ta Ta Ta Ta Ta Ta Ta Ta Ta Ta Ta Ta Ta C Ta C Ta C Ta C Ta C Ta C Ta C Ta C Ta C Ta C Ta C Ta C Ta C Ta C Ta C Ta C Ta C Ta C", "substrate_atoms": 20, "positions_from_the_learned_potential_A": [[-1.9, 5.38, 6.58], [-2.85, 4.03, 8.78], [-3.8, 2.69, 11.15], [-2.83, 4.02, 13.46], [-1.98, 5.43, 15.81], [-4.75, 5.38, 6.58], [-3.8, 6.72, 8.78], [-4.75, 5.38, 11.15], [-5.7, 4.03, 13.44], [-4.74, 5.37, 15.74], [-5.7, 8.07, 6.58], [-6.66, 6.72, 8.78], [1.9, 2.69, 11.15], [0.93, 1.36, 13.45], [-5.61, 8.0, 15.79], [-0.95, 2.69, 6.58], [0.0, 4.03, 8.78], [-0.95, 2.69, 11.15], [0.0, 4.03, 13.53], [-0.94, 2.68, 16.02], [-3.48, 4.48, 29.05], [-1.27, 4.93, 29.26], [-5.7, 4.03, 26.93], [-3.49, 4.48, 27.0], [-3.48, 4.48, 24.77], [-5.7, 4.03, 24.77], [-3.8, 6.72, 22.52], [-3.49, 4.48, 22.51], [-3.51, 4.5, 20.29], [-3.8, 6.72, 20.28], [-3.81, 6.73, 18.11], [-3.44, 4.46, 17.56], [-0.95, 2.69, 29.05], [1.27, 3.14, 29.26], [-3.17, 2.24, 26.93], [-0.95, 2.69, 27.0], [-0.95, 2.69, 24.77], [-3.17, 2.24, 24.77], [-3.18, 2.25, 22.58], [-0.95, 2.69, 22.59], [-0.95, 2.68, 20.42], [-1.27, 4.93, 20.41], [-1.21, 4.89, 18.32], [-0.93, 2.68, 18.18], [-6.02, 6.28, 29.05], [-3.8, 6.72, 29.26], [-0.63, 0.45, 26.93], [-6.02, 6.27, 27.0], [-6.02, 6.28, 24.77], [-0.63, 0.45, 24.77], [-0.63, 0.44, 22.58], [-6.02, 6.27, 22.53], [-6.0, 6.26, 20.35], [1.27, 3.13, 20.41], [1.24, 3.16, 18.32], [-6.06, 6.31, 17.44]], "relaxed_positions_A": [[-1.9, 5.38, 6.58], [-2.85, 4.03, 8.78], [-3.8, 2.69, 11.15], [-2.82, 4.01, 13.41], [-1.99, 5.44, 15.76], [-4.75, 5.38, 6.58], [-3.8, 6.72, 8.78], [-4.75, 5.38, 11.15], [-5.71, 4.03, 13.37], [-4.76, 5.38, 15.69], [-5.7, 8.07, 6.58], [-6.66, 6.72, 8.78], [1.9, 2.69, 11.15], [0.92, 1.37, 13.42], [-5.62, 8.01, 15.77], [-0.95, 2.69, 6.58], [0.0, 4.03, 8.78], [-0.95, 2.69, 11.15], [0.0, 4.03, 13.48], [-0.95, 2.69, 15.99], [-3.48, 4.48, 29.01], [-1.27, 4.93, 29.22], [-5.7, 4.03, 26.89], [-3.49, 4.48, 26.96], [-3.49, 4.48, 24.73], [-5.7, 4.03, 24.73], [-3.81, 6.72, 22.46], [-3.49, 4.49, 22.5], [-3.51, 4.5, 20.31], [-3.8, 6.72, 20.27], [-3.8, 6.72, 18.09], [-3.47, 4.47, 17.44], [-0.95, 2.69, 29.01], [1.27, 3.13, 29.22], [-3.17, 2.24, 26.89], [-0.95, 2.69, 26.96], [-0.95, 2.69, 24.73], [-3.17, 2.24, 24.73], [-3.17, 2.24, 22.52], [-0.95, 2.69, 22.56], [-0.95, 2.69, 20.37], [-1.27, 4.93, 20.37], [-1.22, 4.9, 18.27], [-0.95, 2.69, 18.15], [-6.02, 6.27, 29.01], [-3.8, 6.72, 29.22], [-0.63, 0.45, 26.89], [-6.02, 6.27, 26.96], [-6.02, 6.27, 24.73], [-0.63, 0.45, 24.73], [-0.63, 0.44, 22.51], [-6.02, 6.27, 22.5], [-5.99, 6.25, 20.3], [1.27, 3.13, 20.37], [1.22, 3.17, 18.27], [-6.03, 6.28, 17.47]], "largest_force_eV_per_A": 0.044}, "run_times": ["structure search with the learned potential PET-MAD and D3 (56 atoms): 133 s on 16 vCPUs (AMD EPYC).", "r²SCAN+rVV10 relaxation of a slab in our DFT code, 3 runs (20 to 56 atoms): 40 to 169 s each on 16 vCPUs (AMD EPYC, Intel Xeon).", "r²SCAN+rVV10 single point of a slab in our DFT code, 3 runs (20 to 56 atoms): 24 to 185 s each on 16 vCPUs (AMD EPYC, Intel Xeon)."]}